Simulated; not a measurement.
{"formula": "SrAg2In", "space_group": "Pnma", "property": "electric field gradients and quadrupole couplings", "method": {"name": "r²SCAN", "program": "dft", "known_error": "In our tests on 74 crystals, 83 quadrupole couplings of various elements lay typically 10% from the measured ones, and within 25% four times in five, though small ones can be far off."}, "notes": ["The gradients are for atoms at rest. Vzz is the tensor's principal value of largest size. A coupling is the size of eQVzz/h, for the isotope's tabulated quadrupole moment Q (Stone, IAEA, INDC(NDS)-0833, 2021).", "Spin–orbit coupling is left out, which can move the gradients at and beside In. In our tests it moved some heavy elements' by next to nothing, and Bi's in Bi₂Se₃ by over half."], "caution": "Some of these results are doubtful; see the notes after them.", "values": {"sites": {"Sr": {"Vzz_1e21_V_per_m2": 2.58, "asymmetry": 0.24, "isotope": "87Sr", "quadrupole_coupling_size_MHz": 19.0, "highest_NQR_line_MHz": 3.16}, "Ag": {"Vzz_1e21_V_per_m2": 9.94, "asymmetry": 0.98}, "In": {"Vzz_1e21_V_per_m2": 10.9, "asymmetry": 0.11, "Vzz_axis": "at 65° to its shortest bond (to Ag)", "isotope": "115In", "quadrupole_coupling_size_MHz": 204, "highest_NQR_line_MHz": 33.9}}}, "structure": {"cell": {"a": 8.135, "b": 7.437, "c": 6.692}, "sites": [["Sr", "4c", 0.0221, 0.25, 0.156], ["Ag", "8d", 0.1723, 0.0571, 0.5704], ["In", "4c", 0.3667, 0.25, 0.8376]], "relaxed_in": "r²SCAN", "starting_structure": "a calculated one from the Alexandria database"}, "ground_state": {"method": "r²SCAN", "program": "dft", "energy_above_hull_meV_per_atom": 41, "magnetic_order": "none"}, "notes_on_the_results": {"notes": ["Among the atoms of In, Vzz lies along 2 different directions.", "By Löwdin's projections, In's p orbital along the axis of Vzz holds 0.81 electrons, and the two across it 0.98 each on average. These counts move charge from anions to cations, so they compare only between sites with like neighbours, and to about 0.03 electron. In our tests an imbalance of under 0.2 electron followed the gradient poorly.", "At Sr and Ag, a coarser mesh of k-points may change the gradient by up to a quarter, or by 0.04 × 10²¹ V/m² where it is small.", "Where the asymmetry is near 1, Vzz's sign and axis say little."]}, "run_times": {"this_property": ["r²SCAN single point with electric field gradients, 2 runs (16 atoms): 15 s (240 k-points) and 24 s (490 k-points) on 16 vCPUs (AMD EPYC).", "r²SCAN single point (16 atoms, 240 k-points): 28 s on 16 vCPUs (AMD EPYC).", "Together these used 18 vCPU-minutes."]}}